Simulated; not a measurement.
{"formula": "ScRu6Ga5", "space_group": "Cmmm", "property": "orbital make-up of the electronic states", "method": {"name": "r²SCAN, with Löwdin's projections of the states", "program": "our DFT code", "known_error": "In our tests on 61 crystals, our DFT code and VASP agreed within 0.05 eV on a centre and 1 point on a share nine times in ten, but another choice of orbitals often changes a share by 10 to 60% of itself, and typically moves a centre by 0.1 eV, or by 0.3 for an early metal's d and 0.7 for a metal's p."}, "notes": ["Our DFT code projects the states on free atoms' orbitals, made orthogonal by Löwdin's method, and our own script averages over energy, so counts and shares are approximate.", "A shell's centre is the mean energy of the middle 80% of its filled states, over all its element's atoms, and its marks are the means around their 10% and 90% points. Its count includes its share of the bonds, so a formally empty shell has one too.", "Energies are from the Fermi level, and states are counted down to −12 eV, or −17 for Sc 3d, Ga 4s and Ga 4p. A shell may have gaps between its marks, so its centre is a mean and needn't be a level. Weight in a distant band can pull a mark far out, and the centre too.", "Densities of states are of both spins, and are converged to about 5%, except beside narrow peaks and in dips. Those at the Fermi level are averaged over about 0.1 eV, so beside a steep edge they take in its tail.", "The rest of the states lies in shells that aren't named, such as most elements' outer s, or in no orbital, as between the atoms. Most metals' empty p shells aren't projected on, so their neighbours' counts and shares take in part of that weight.", "The d shell of Sc is wide enough to take in part of the neighbours' states, so its weight in the filled states and at the Fermi level can be too high."], "caution": "The crystal's structure or ground state is in some doubt; see the notes after the results.", "structure": {"cell": {"a": 4.296, "b": 12.847, "c": 6.06}, "sites": [["Sc", "2a", 0, 0, 0], ["Ru", "4l", 0, 0.5, 0.2662], ["Ru", "8n", 0, 0.1739, 0.2528], ["Ga", "2d", 0, 0, 0.5], ["Ga", "4i", 0, 0.3402, 0], ["Ga", "4j", 0, 0.3345, 0.5]], "relaxed_in": "r²SCAN", "starting_structure": "a calculated one from the Alexandria database"}, "values": {"filled_shells": {"Sc 3d": {"electrons_per_atom": 1.8, "centre_eV": -2.25, "lower_mark_eV": -5.4, "upper_mark_eV": -0.7}, "Ru 4d": {"electrons_per_atom": 7.5, "centre_eV": -2.04, "lower_mark_eV": -4.6, "upper_mark_eV": -0.4}, "Ga 4s": {"electrons_per_atom": 1.0, "centre_eV": -7.26, "lower_mark_eV": -9.2, "upper_mark_eV": -4.0}, "Ga 4p": {"electrons_per_atom": 2.1, "centre_eV": -3.62, "lower_mark_eV": -7.4, "upper_mark_eV": -1.1}}, "states_at_the_fermi_level_per_eV_per_atom": 0.79, "mean_states_per_eV_per_atom_in_ranges_from_the_fermi_level": {"−1.5 to 0 eV": 1.14, "−0.3 to 0 eV": 0.96, "0 to 0.3 eV": 0.63, "0 to 1.5 eV": 0.3}, "shares_at_the_fermi_level_percent": {"Ru 4d": 85, "Ga 4p": 8, "Sc 3d": 2, "Ga 4s": 1, "the rest": 4}, "states_at_the_fermi_level_per_eV_per_atom_of_its_element": {"Sc 3d": 0.21, "Ru 4d": 1.34, "Ga 4s": 0.023, "Ga 4p": 0.15}}, "ground_state": {"method": "r²SCAN", "program": "our DFT code", "energy_above_hull_meV_per_atom": 8, "magnetic_order": "ferromagnetic", "kind_of_order_is_decided_in_this_method": false}, "notes_on_the_results": {"notes": ["Within 1.5 eV of the Fermi level the density of states, per eV and atom and averaged over about 0.1 eV, is highest (1.32) at −0.75 eV. Within 1.5 eV of the Fermi level it is lowest (0.14) at +1.30 eV.", "The remaining notes are on the crystal's structure and ground state.", "The crystal lies 8 meV per atom above another structure of this formula, one built by analogy with a form of VRu₆Ga₅, in space group Immm.", "The magnetic order is undecided, since the lowest states are too close to rank with confidence. DFT often gives a metal weak moments that the real one lacks, so this one's may not be real."]}, "run_times": {"this_property": ["Our DFT code, r²SCAN single point with density of states (12 atoms, 486 k-points, 2,816-point k-mesh for the density of states, spin-polarised): 1.7 min on 16 vCPUs (AMD EPYC)."]}}